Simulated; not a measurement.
{"formula": "PrV2Al20", "space_group": "Fd-3m", "property": "surface energy and work function", "of": {"face": "(1 1 1)", "terminations": ["3 Al, with VAl3 at 0.47 Å beneath it as cut", "Pr, with 3 Al at 0.71 Å beneath it as cut"]}, "method": {"name": "r²SCAN on a slab", "program": "our DFT code", "known_error": "In our r²SCAN tests, work functions were 0.2 eV too low on average and up to 0.7 (37 faces of 16 crystals), and five elements' mean surface energies within 21% of measurement; compounds' are untested."}, "notes": ["The surface stress is rough: in our test on one face of a metal, it went from 0.8 to 1.9 N/m with the mesh and the thickness.", "The cut breaks 33.1 Al–Al (2.69 to 3.10 Å), 13.2 Pr–Al (3.13 to 3.22 Å) and 3.3 V–Al (2.56 Å) bonds per nm², for the two new faces together.", "The slab's two sides differ, so its energy and stress are their means, and any pair of numbers is in the order of the terminations.", "The slab is bare and stoichiometric. A learned potential (PET-OMat) chose its cut and starting positions, from which r²SCAN relaxed it, with its middle held. A reconstruction may have been missed, and no other thickness was tried.", "The remaining notes are on the crystal's structure and ground state.", "Pr is calculated as trivalent, with its 4f electrons held in the core, so their moment and levels are left out. Its PAW file is pslibrary's, regenerated with an added f projector that was set by agreement with VASP."], "structure": {"origin_choice": 2, "cell": {"a": 14.465}, "sites": [["Pr", "8a", 0.125, 0.125, 0.125], ["V", "16d", 0.5, 0.5, 0.5], ["Al", "16c", 0, 0, 0], ["Al", "48f", 0.4872, 0.125, 0.125], ["Al", "96g", 0.0584, 0.0584, 0.3269]], "relaxed_in": "r²SCAN", "starting_structure": "a calculated one from the Materials Project", "slab": {"atoms": 92, "thickness_A": 16.7, "surface_cell": {"a": 10.23, "b": 10.23, "gamma": 120.0}}}, "values": {"mean_surface_energy_J_per_m2": 1.07, "work_function_eV": [4.35, 3.55], "mean_tensile_surface_stress_averaged_over_directions_N_per_m": 2.5, "outer_atoms_move_out_from_slab_middle_A": [{"Al": 0.05}, {"Pr": -0.23}]}, "ground_state": {"method": "r²SCAN", "program": "our DFT code", "energy_above_hull_meV_per_atom": 0, "magnetic_order_without_4f_moments": "none"}, "notes_on_the_results": {"notes": ["Another cut of this face gives 1.07 J/m², as the mean of its two sides."]}, "run_times": {"this_property": ["The learned potential PET-OMat, first guess at the structure, which DFT may not use (46 atoms): 11 s on 4 vCPUs (AMD EPYC).", "The learned potential PET-OMat, screening and relaxations of candidate slabs, 4 runs: from 74 s (at most 112 atoms, 1 face) to 5.0 min (at most 200 atoms, 4 faces) on 16 vCPUs (AMD EPYC), summing to 9.8 min.", "Our DFT code, r²SCAN relaxation in a fixed cell, 5 runs (92 atoms, cell with vacuum): from 56 s (16 k-points, 6 steps) to 1.8 min (16 k-points, 5 steps) on 16 vCPUs (AMD EPYC), summing to 7.0 min.", "Our DFT code, r²SCAN single point, 8 runs: from 51 s (92 atoms, 36 k-points, cell with vacuum) to 1.9 min (92 atoms, 24 k-points, cell with vacuum) on 16 vCPUs (AMD EPYC), summing to 11 min.", "Together these used 7.3 vCPU-hours.", "These runs were for 5 cuts of its faces together."]}}